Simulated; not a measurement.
{"formula": "NbO2", "space_group": "P-1", "property": "lattice thermal conductivity", "of": {"temperature_K": 300}, "method": {"name": "the phonons' Boltzmann equation with three-phonon, four-phonon and isotope scattering but none by electrons, and wave-like tunnelling between branches, on forces from r²SCAN", "program": "The DFT code, phono3py 4.13 and FourPhonon 1.3, with our own scripts for the force constants", "known_error": "In our test on six metals, against the lattice's part in published calculations that have the electrons' scattering, three came within 15% and three were about 2 to 4 times too high, and four carbides and nitrides that we checked for their high values were 4 to 9 times too high."}, "notes": ["The conductivity is a mean over directions, for the perfect lattice as it is at 0 K, whether or not that survives to this temperature.", "The force constants were fitted to the forces in 158 randomly displaced supercells, without the long-range forces of Born charges, which need a gap.", "In r²SCAN the crystal has no gap, or one of under 0.1 eV. Heat that electrons carry, which is most of a good metal's, is left out, and so is their scattering of phonons. In our test, InAs, InSb and black phosphorus, whose calculated gaps are under 0.1 eV, came within 13% of their measured conductivities. Cu, TiC and θ-TaN came within 15% of the lattice's part in published calculations that have that scattering, but W was 4 times as high. Al was about 2 to 3.5 times as high as published even without it. TiN, HfN, TaC and NbC, which were checked for their high values, were 4 to 9 times as high as published lattice parts.", "The strongest bonds set the cubic forces' share, which says little of a loosely held atom.", "The carriers' medians are weighted by the heat that each mode carries, and that of the free path needn't be the product of the other two. These medians follow whichever modes still carry the heat, so more scattering can raise them.", "The carriers' speed along a direction is only its part that way, and the figures that name no direction are of the mean.", "Branches are counted from the lowest at each wavevector.", "The phonons' mesh has 1,089 wavevectors, and a listed mode's share of the heat is that of all its equivalent wavevectors together. The modes nearest Γ also stand for the longer waves that the mesh misses, so their shares, and those of the lowest frequencies, depend on the mesh.", "Tunnelling between branches is in the conductivity, and is left out of the shares of the heat and of the medians.", "An element's sites are numbered in the order in which the structure lists them.", "The heat capacity and the diffusivity too are the vibrations' alone.", "The supercells' electrons are smeared by 0.2 eV, which weakens any anomaly that comes from the Fermi surface.", "Wavevectors q are in the reciprocal axes of the conventional cell."], "structure": {"cell": {"a": 5.118, "b": 5.162, "c": 5.438, "alpha": 101.13, "beta": 105.8, "gamma": 116.79}, "sites": [["Nb", "1a", 0, 0, 0], ["Nb", "2i", 0.1539, 0.7878, 0.5154], ["O", "2i", 0.0662, 0.3911, 0.2447], ["O", "2i", 0.1941, 0.2002, 0.7603], ["O", "2i", 0.3979, 0.0674, 0.2808]], "relaxed_in": "r²SCAN", "starting_structure": "a calculated one from the Alexandria database"}, "values": {"conductivity_W_per_m_K": 7.8, "conductivity_by_axis_W_per_m_K": {"a": 7.3, "b": 8.0, "c": 8.4}, "principal_conductivities_W_per_m_K": [4.8, 8.5, 10], "isotopically_pure_conductivity_W_per_m_K": 7.8, "conductivity_in_100_nm_grains_W_per_m_K": 5.3, "conductivity_by_axis_within_one_100_nm_grain_W_per_m_K": {"a": 5.1, "b": 5.5, "c": 5.8}, "frequency_below_which_heat_is_carried_in_100_nm_grains_cm-1": {"50%": 90, "90%": 232}, "percent_of_heat_by_the_lowest_three_branches_in_100_nm_grains": 77, "lattice_thermal_diffusivity_mm2_per_s": 3.1, "isochoric_heat_capacity_MJ_per_m3_K": 2.48, "heat_carriers": {"median_free_path_nm": 32, "median_speed_km_per_s": 3.3, "median_lifetime_ps": 8.1, "percent_of_heat_capacity_that_carries_half_the_heat": 1.2}, "heat_carriers_along_the_best_direction": {"median_speed_km_per_s": 2.9, "median_lifetime_ps": 8.6, "percent_of_heat_capacity_that_carries_half_the_heat": 0.7}, "heat_carriers_along_the_worst_direction": {"median_speed_km_per_s": 2.0, "median_lifetime_ps": 9.7, "percent_of_heat_capacity_that_carries_half_the_heat": 0.56}, "frequency_below_which_heat_is_carried_cm-1": {"50%": 76, "90%": 194}, "percent_of_heat_by_frequency_cm-1": {"0 to 50": 28, "50 to 100": 41, "100 to 150": 17, "150 to 200": 5, "200 to 250": 4, "250 to 300": 2, "over 300": 3}, "percent_of_heat_by_branch": {"1": 26, "2": 32, "3": 26, "4": 2, "5": 2, "6": 2, "7 to 27": 9}, "modes_that_carry_the_most_heat": [{"branch": 1, "at": "q = (0, 1/11, 0)", "equivalent_wavevectors": 2, "frequency_cm-1": 21, "speed_km_per_s": 3.0, "lifetime_ps": 220, "percent_of_heat": 2.9}, {"branch": 3, "at": "q = (1/11, −1/11, 0)", "equivalent_wavevectors": 2, "frequency_cm-1": 53, "speed_km_per_s": 7.5, "lifetime_ps": 26, "percent_of_heat": 2.2}, {"branch": 3, "at": "q = (0, 0, 1/9)", "equivalent_wavevectors": 2, "frequency_cm-1": 52, "speed_km_per_s": 6.7, "lifetime_ps": 27, "percent_of_heat": 2.0}, {"branch": 3, "at": "q = (0, 1/11, 0)", "equivalent_wavevectors": 2, "frequency_cm-1": 46, "speed_km_per_s": 7.6, "lifetime_ps": 20, "percent_of_heat": 1.8}, {"branch": 3, "at": "q = (1/11, 0, 0)", "equivalent_wavevectors": 2, "frequency_cm-1": 46, "speed_km_per_s": 6.9, "lifetime_ps": 19, "percent_of_heat": 1.4}, {"branch": 3, "at": "q = (0, 1/11, −1/9)", "equivalent_wavevectors": 2, "frequency_cm-1": 57, "speed_km_per_s": 7.2, "lifetime_ps": 16, "percent_of_heat": 1.4}, {"branch": 1, "at": "q = (1/11, 0, 0)", "equivalent_wavevectors": 2, "frequency_cm-1": 17, "speed_km_per_s": 3.0, "lifetime_ps": 95, "percent_of_heat": 1.3}, {"branch": 2, "at": "q = (−1/11, 1/11, 1/9)", "equivalent_wavevectors": 2, "frequency_cm-1": 37, "speed_km_per_s": 3.7, "lifetime_ps": 63, "percent_of_heat": 1.2}], "heat_capacity_weighted_anharmonic_linewidth_percent_of_frequency": 1.9, "cubic_forces_at_classical_thermal_displacements_percent_of_harmonic": 15, "four_phonon_percent_of_heat_carrying_phonons_scattering": 5, "tunnelling_percent_of_conductivity": 3}, "measured": ["Measured on NbO2 (I41/a): thermal conductivity 3 W/(m K) (film, 68 nm, in the basal plane, 295 K, time-domain thermoreflectance).", "Measured on NbO2 (I41/a): thermal conductivity 2.9 W/(m K) (film, 52 nm, along c, 295 K, time-domain thermoreflectance)."], "ground_state": {"method": "r²SCAN", "program": "dft", "energy_above_hull_meV_per_atom": 89, "magnetic_order": "none"}, "notes_on_the_results": {"notes": ["The direction of the lowest principal value lies 39° from the normal to b and c.", "The conductivity would be 5% higher without four-phonon scattering, and 1% higher in the relaxation-time approximation.", "Our own correction for the longest sound waves, which phono3py's mesh samples poorly, gives 12% of the conductivity.", "The grains' walls are taken to scatter every phonon. The conductivity in grains includes 0.25 W/(m K) of tunnelling, which was calculated again with the walls' scattering added to the modes' widths. The values by axis within one grain include tunnelling.", "Tunnelling isn't calculated again for the mean values without four-phonon scattering and with one isotope of each element, but is held at 0.25 W/(m K).", "By the fitted force constants, the lowest optical mode at Γ is 134 cm⁻¹, with 77% of its kinetic energy on Nb (56% on Nb1 and 21% on Nb2) and 23% on O (13% on O1); and the lowest mode of the waves that double the cell, at q = (1/2, 0, 0), is 53 cm⁻¹, with 87% of its kinetic energy on Nb (48% on Nb1 and 40% on Nb2) and 13% on O. A mode can be low because its atoms are heavy, so these shares needn't show which atom is held most loosely.", "A separate calculation of its harmonic spectrum, by frozen waves, found no imaginary mode at its own wavevectors.", "The remaining notes are on the crystal's structure and ground state.", "The crystal lies 89 meV per atom above another structure of this formula, one from the Materials Project in space group I4_1/a."]}, "run_times": {"this_property": ["Drawing of randomly displaced supercells: 2 s on 4 vCPUs (Intel Xeon).", "r²SCAN single point, 162 runs: from 9 s (27 atoms, 45 k-points) to 55 s (45 atoms, 80 k-points) on 16 vCPUs (AMD EPYC), summing to 57 min.", "phono3py and FourPhonon, phonon Boltzmann transport with three-phonon scattering and randomly sampled four-phonon processes, after a fit of force constants to given forces (9 atoms, 1,089 three-phonon q-points): 10 min on 16 vCPUs (AMD EPYC).", "Together these used 18 vCPU-hours."]}}